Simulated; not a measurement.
{"formula": "Ca2InSbAs", "space_group": "P2_1/m", "property": "relaxed structure and formation energy", "method": {"name": "r²SCAN+rVV10", "program": "dft"}, "notes": ["A learned potential took the relaxation's first steps, and DFT finished it. No distortion of lower symmetry was looked for, except any that an order of spins or orbitals brings, so the crystal may be unstable against one.", "The values with spin–orbit coupling rest on a further run, with no atom moved. All the others leave it out.", "The hull is built from a list of measured and predicted phases of these elements, in the same method. Most of those were relaxed by a learned potential and then loosely by DFT, which in a few left the potential's cell as it was.", "The states at the Fermi level are averaged over about 0.1 eV.", "A label such as Ca1 counts that element's sites, in the structure's order.", "Our list of phases has no other structure of this formula, so none was compared."], "structure": {"cell": {"a": 8.37, "b": 4.331, "c": 8.339, "beta": 115.86}, "sites": [["Ca", "2e", 0.0493, 0.25, 0.3328], ["Ca", "2e", 0.5678, 0.25, 0.7033], ["In", "2e", 0.6255, 0.25, 0.0938], ["Sb", "2e", 0.147, 0.25, 0.9904], ["As", "2e", 0.7201, 0.25, 0.4419]], "relaxed_in": "r²SCAN+rVV10", "before_relaxation": {"source": "a calculated one from the Alexandria database", "space_group": "P2_1/m", "cell": {"a": 8.401, "b": 4.39, "c": 8.445, "beta": 115.85}, "sites": [["Ca", "2e", 0.0502, 0.25, 0.3345], ["Ca", "2e", 0.5669, 0.25, 0.7034], ["In", "2e", 0.6248, 0.25, 0.0949], ["Sb", "2e", 0.1424, 0.25, 0.9896], ["As", "2e", 0.7207, 0.25, 0.444]]}}, "values": {"formation_energy_eV_per_atom": -0.957, "energy_above_hull_meV_per_atom": 74, "cohesive_energy_eV_per_atom": 3.54, "band_gap_eV": 0.0, "states_at_fermi_level_per_eV_per_atom": 0.16, "unenhanced_sommerfeld_coefficient_mJ_per_K2_per_mol_of_atoms": 0.37, "density_g_per_cm3": 4.78, "volume_Å3_per_atom": 27.2, "magnetic_order": "none", "formation_energy_with_spin_orbit_eV_per_atom": -0.958, "band_gap_with_spin_orbit_eV": 0.0, "states_at_fermi_level_with_spin_orbit_per_eV_per_atom": 0.16, "dimensions_of_bonding": 3, "is_polar": false, "nearest_neighbours_Å": {"In–As": 2.66, "Ca–As": 2.96, "In–Sb": 3.16}, "neighbours": {"Ca1": "3 As (2 at 2.96 and 1 at 3.26 Å), 1 In at 3.22 Å and 3 Sb (2 at 3.28 and 1 at 3.30 Å)", "Ca2": "3 As (1 at 2.97 and 2 at 3.07 Å), 1 In at 3.08 Å and 2 Sb at 3.40 Å", "In": "1 As at 2.66 Å, 2 In at 2.95 Å, 2 Ca at 3.08 and 3.22 Å and 2 Sb at 3.16 Å", "Sb": "2 In at 3.16 Å, 5 Ca (2 at 3.28, 1 at 3.30 and 2 at 3.40 Å) and 2 Sb at 3.33 Å", "As": "1 In at 2.66 Å and 6 Ca at 2.96 to 3.26 Å"}, "shortest_distances_of_other_pairs_Å": {"Ca–Ca": 3.76}, "lowest_mixture_of_other_formulas": [{"formula": "Ca3InAs3", "space_group": "Pnma", "share_of_atoms": 0.35, "formation_energy_eV_per_atom": -1.196, "structure_is_by_analogy": true}, {"formula": "CaInSb", "space_group": "Cmcm", "share_of_atoms": 0.263, "formation_energy_eV_per_atom": -0.79, "structure_is_from": "Alexandria"}, {"formula": "Ca11InSb9", "space_group": "Iba2", "share_of_atoms": 0.263, "formation_energy_eV_per_atom": -1.172, "structure_is_from": "the Materials Project"}, {"formula": "CaIn2As2", "space_group": "P6_3/mmc", "share_of_atoms": 0.125, "formation_energy_eV_per_atom": -0.772, "structure_is_by_analogy": true}], "energy_above_that_mixture_meV_per_atom": 74}, "notes_on_the_results": {"notes": ["Through its 3 As, each Ca shares edges with 3 Ca, and corners with 9 Ca (Ca–As–Ca 84 to 161°). That count leaves out In and Sb.", "The formation energy is relative to fcc Ca, fcc In, rhombohedral Sb and grey As.", "No moments survive from a start with parallel spins."], "on_the_method": {"known_error": "On compounds with a large volume per atom in our tests, it missed measured formation enthalpies by 0.06 eV per atom and volumes by 1.7% on average. Its competing phases and elements may have used any of our builds. Put on one zero, their energies agreed within 0.13 meV per atom in nine of ten, but about one magnetic run in fifty ended in another state."}}, "run_times": {"relaxation_and_ground_state": ["The learned potential PET-MAD, first guess at the structure, which DFT may not use (10 atoms): 17 s on 4 vCPUs (AMD EPYC).", "r²SCAN+rVV10 single point, 2 runs (10 atoms): 12 s (120 k-points, light settings) and 16 s (32 k-points, spin-polarised) on 4 vCPUs (AMD EPYC).", "r²SCAN+rVV10 single point, 2 runs (10 atoms): 6 s (120 k-points, spin-polarised, light settings) and 16 s (336 k-points) on 16 vCPUs (AMD EPYC).", "r²SCAN+rVV10 relaxation (10 atoms, 144 k-points, 6 steps): 16 s on 16 vCPUs (AMD EPYC).", "r²SCAN+rVV10 single point with band energies (10 atoms, 168 k-points, bands at 249 k-points): 15 s on 16 vCPUs (AMD EPYC).", "r²SCAN+rVV10 single point with density of states (10 atoms, 64 k-points, 512-point k-mesh for the density of states): 14 s on 16 vCPUs (Intel Xeon).", "r²SCAN+rVV10+SOC single point with density of states (10 atoms, 64 k-points, 512-point k-mesh for the density of states): 46 s on 16 vCPUs (AMD EPYC).", "Together these used 33 vCPU-minutes."]}}